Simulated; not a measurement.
{"film": "amorphous Ga–Zn oxide (Ga:Zn = 1:5)", "defect": "an oxygen vacancy", "method": "Plane-wave PAW DFT in VASP 6.6.1, with the potentials In_d, Ga_d_GW, Zn, O and H, at 450 eV, in a periodic amorphous cell of about 72 metal atoms, made self-consistent at the one k-point (¼, ¼, ¼). Each run begins with a rough one in PBEsol, which in a charged cell gives a BRMIX warning, as it starts from neutral atoms. Every run is a single point at a structure that r²SCAN relaxed in our DFT code, in a cell that a learned potential had quenched. A defect's structure is a minimum from a search about one site. It needn't be the lowest there, nor its charge the stable one. The cell has one defect for about 100 O, and a uniform background cancels any charge. Its O are matched to the perfect film's by the least movement, which also names any vacant site, and a distance from the defect is from the nearest of that site and its H. The O K edge is the absorption of X-rays by one O's 1s electron, in the dipole approximation, as the mean of three polarisations. The cell is made self-consistent, without spin, with a whole 1s electron or half of one taken from that O and from the cell, in the meta-GGA r²SCAN or LAK. With that density held, the empty levels are found at four special k-points. A line's energy is its level, plus the cost in total energy of the whole hole in the same functional, plus one constant for each method, which puts crystalline ZnO's highest peak at 537.6 eV, the median of seven published spectra, which span 1.1 eV. Lines are Gaussians, 1 eV wide at half height, and there are no vibrations or excitations of a second electron. Everything is for 528 to 548 eV. The edge is where the cross-section first reaches 0.25 Mb, the mean energy is weighted by it, and a peak is a maximum that stands out by 3% of the highest. An initial-state shift is the depth of r²SCAN's 1s level with no hole, less the mean in the perfect cell. For that, the levels of the half of the atoms that lie furthest from the defect are aligned with the perfect cell's. The O is the hydroxyl's, or at a vacancy the one within 4 Å whose level the vacancy changes most, up or down. It's compared with the O at the same site of the perfect film. A film's spectrum would be the mean over all its O. In, Ga and Zn count as bonded to O within 2.65, 2.35 and 2.5 Å, and to H within 2.45, 2.2 and 2.25, and H to O within 1.3.", "film's_making": "The film is modelled by 7 cubic, periodic and stoichiometric cells of 150 atoms, with no surface and no hydrogen of their own. A learned potential cooled each from a melt, at 30 K/ps from 1,900 to 700 K, at no pressure. Most compositions were cooled more slowly, but those like this one then tend to crystallise. 1 more of this film's cells was dropped for beginning to crystallise. r²SCAN relaxed the cells to zero pressure, though a cube keeps a shear stress of about 1 GPa, and aged them: it put a vacancy (neutral, and +2) or a proton at each O, or a hydride beside each metal atom, relaxed, undid that and relaxed again, and kept any form that was over 0.04 eV lower with no O–O or metal–metal bond. A wider search can still find lower ones. A sputtered or ALD film isn't made so, and its structure may differ.", "known_errors": "At three sites in r²SCAN with a whole hole, a 3×3×3 mesh in place of the four k-points changed the cross-section by 1% on average, and moved the edge and peaks by at most 0.1 eV, though a faint peak can come or go. No larger cell was tried, and no second code has repeated a spectrum.", "lab_check": "Six measured peaks of crystalline β-Ga₂O₃, In₂O₃ and Mg(OH)₂ were compared with our nearest ones. On the scale that we had fixed beforehand, from the highest peaks of ZnO and MgO, r²SCAN's with a whole hole were 1.0 eV off on average, or 30% of the peaks' spacing, which misses our bar of 15%. That matched different peaks of MgO, so after seeing the spectra we set the scale here on ZnO alone. On it the miss is 0.5 eV (15%) with a whole hole in either functional, which is no fresh test. Half a hole does as well on the oxides, but gives no separate first peak in the hydroxide. The heights weren't checked, and we found no measured spectrum of a film like these or of a defect.", "series": "O K edges: oxygen vacancies in amorphous Ga–Zn oxide (Ga:Zn = 1:5)", "cell": {"name": "cell 2, site 142", "atoms_with_no_defect": "Ga12 Zn60 O78", "side_Å": 12.43, "film's_density_g/cm³": 5.27}, "charge": "0", "metals_about_the_vacant_site_in_the_perfect_film": "Zn4", "atoms_within_4_Å_of_the_defect_or_described_below,_by_their_numbers_in_this_cell,_xyz_in_Å": "the vacant site: 0.00 0.00 0.00; Zn 29: 0.07 1.20 -1.04; Zn 21: -1.53 0.24 0.70; Zn 36: 1.30 -0.61 0.96; Zn 55: 0.01 -1.53 -1.16; O 143: 1.67 -2.19 -0.33; O 125: -1.50 -0.35 2.56; O 87: -1.47 -2.59 -0.57; O 114: 1.52 1.19 -2.36; O 121: -3.07 -0.27 -0.45; O 134: 0.08 3.09 -0.49; O 102: 1.05 -2.13 2.20; O 112: -1.32 1.25 -2.69; O 78: 2.90 0.14 1.73; O 110: -2.50 2.00 1.48; O 104: -0.10 -1.70 -3.12; Zn 60: -1.30 1.60 3.09; Zn 70: -1.18 3.40 1.05; Zn 30: -3.02 1.40 -1.77; Zn 19: -0.41 -1.83 3.27; O 95: 0.06 2.88 2.52; Zn 38: 2.82 1.97 1.69; Zn 40: 1.44 -0.48 -3.53; Ga 7: -3.01 -2.03 -1.29; Ga 1: 1.59 -3.46 1.09", "O": "atom 143", "is": "the most changed O within 4 Å", "neighbours_(and_how_many_O_each_metal_has)": "Ga at 1.91 Å (4 O), Zn at 1.92 Å (4 O), Zn at 1.97 Å (3 O), Zn at 2.06 Å (3 O)", "from_the_defect_Å": 2.77, "in_the_perfect_film": "Ga at 1.89 Å (4 O), Zn at 1.91 Å (4 O), Zn at 1.98 Å (4 O), Zn at 2.08 Å (4 O)", "moved_from_there_Å": 0.09, "initial-state_shift_in_r²SCAN_eV": 0.35, "of_which_the_change_from_the_perfect_film_eV": 0.19, "absorption_in_the_perfect_film": {"cross-section_in_Mb_at_every_0.5_eV_from_528_eV": {"r²SCAN, whole hole": "0.00 0.00 0.00 0.00 0.00 0.00 0.01 0.03 0.11 0.22 0.36 0.54 0.72 0.84 0.88 1.01 1.12 1.07 1.08 1.16 1.10 0.85 0.68 0.54 0.46 0.45 0.46 0.45 0.40 0.39 0.43 0.43 0.43 0.45 0.45 0.44 0.47 0.44 0.35 0.32 0.33", "r²SCAN, half a hole": "0.00 0.00 0.00 0.00 0.00 0.01 0.03 0.08 0.16 0.23 0.33 0.47 0.61 0.67 0.77 0.94 1.03 1.07 1.26 1.45 1.29 1.08 0.92 0.77 0.69 0.67 0.65 0.56 0.51 0.53 0.52 0.53 0.56 0.55 0.53 0.59 0.58 0.46 0.41 0.40 0.38", "LAK, whole hole": "0.00 0.00 0.00 0.00 0.00 0.00 0.01 0.04 0.12 0.23 0.37 0.54 0.73 0.83 0.88 1.02 1.09 1.03 1.04 1.11 1.01 0.79 0.65 0.51 0.44 0.43 0.44 0.43 0.38 0.39 0.42 0.42 0.43 0.45 0.44 0.44 0.47 0.43 0.34 0.32 0.32"}, "peaks_in_eV_(and_Mb)": {"r²SCAN, whole hole": "536.0 (1.12), 537.6 (1.17), 546.1 (0.47)", "r²SCAN, half a hole": "537.5 (1.45), 545.7 (0.60)", "LAK, whole hole": "535.9 (1.09), 537.5 (1.11), 546.1 (0.47)"}, "edge_eV": {"r²SCAN, whole hole": 532.6, "r²SCAN, half a hole": 532.61, "LAK, whole hole": 532.59}, "mean_energy_eV": {"r²SCAN, whole hole": 539.01, "r²SCAN, half a hole": 539.39, "LAK, whole hole": 538.98}}, "absorption_with_the_defect": {"cross-section_in_Mb_at_every_0.5_eV_from_528_eV": {"r²SCAN, whole hole": "0.00 0.00 0.00 0.00 0.00 0.00 0.01 0.07 0.25 0.47 0.52 0.50 0.54 0.62 0.72 0.89 1.06 1.10 1.17 1.18 1.08 0.88 0.65 0.48 0.41 0.40 0.42 0.43 0.39 0.37 0.40 0.41 0.41 0.43 0.44 0.46 0.50 0.48 0.39 0.36 0.36", "r²SCAN, half a hole": "0.00 0.00 0.00 0.00 0.00 0.01 0.06 0.18 0.36 0.44 0.44 0.45 0.51 0.60 0.69 0.83 0.95 1.12 1.34 1.47 1.37 1.11 0.84 0.66 0.59 0.57 0.58 0.54 0.49 0.50 0.50 0.50 0.50 0.50 0.52 0.59 0.61 0.50 0.44 0.43 0.41", "LAK, whole hole": "0.00 0.00 0.00 0.00 0.00 0.00 0.02 0.10 0.29 0.45 0.47 0.49 0.55 0.62 0.70 0.90 1.07 1.10 1.14 1.12 1.01 0.82 0.61 0.45 0.39 0.39 0.40 0.42 0.38 0.37 0.40 0.40 0.40 0.42 0.44 0.45 0.49 0.47 0.38 0.35 0.35"}, "peaks_in_eV_(and_Mb)": {"r²SCAN, whole hole": "537.3 (1.19), 546.2 (0.50)", "r²SCAN, half a hole": "537.5 (1.47), 545.8 (0.62)", "LAK, whole hole": "537.2 (1.14), 546.2 (0.50)"}, "edge_eV": {"r²SCAN, whole hole": 531.99, "r²SCAN, half a hole": 531.69, "LAK, whole hole": 531.9}, "mean_energy_eV": {"r²SCAN, whole hole": 538.99, "r²SCAN, half a hole": 539.25, "LAK, whole hole": 538.96}}, "change_from_the_perfect_film_eV": {"edge": {"r²SCAN, whole hole": -0.61, "r²SCAN, half a hole": -0.92, "LAK, whole hole": -0.68}, "mean energy": {"r²SCAN, whole hole": -0.02, "r²SCAN, half a hole": -0.15, "LAK, whole hole": -0.02}}, "run_times": ["r²SCAN ground state, with core levels and field gradients, in VASP, 2 runs (149 to 150 atoms): 428 to 541 s each on 16 vCPUs (AMD EPYC, Intel Xeon).", "r²SCAN single point with a core hole, and its absorption at that density, in VASP, 2 runs (149 to 150 atoms): 2,113 to 2,367 s each on 16 vCPUs (AMD EPYC, Intel Xeon).", "r²SCAN single point with half a core hole, and its absorption at that density, in VASP, 2 runs (149 to 150 atoms): 1,089 to 2,359 s each on 16 vCPUs (AMD EPYC).", "LAK single point with a core hole, and its absorption at that density, in VASP, 2 runs (149 to 150 atoms): 1,104 to 1,174 s each on 16 vCPUs (AMD EPYC).", "LAK ground state, with core levels and field gradients, in VASP, 2 runs (149 to 150 atoms): 456 to 487 s each on 16 vCPUs (AMD EPYC)."]}